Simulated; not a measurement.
{"material": "amorphous Ta₀.₉Sn₀.₁O₂.₄₅ on 4H-SiC", "family": "amorphous insulators on GaN and silicon carbide", "design": {"channel": "4H-SiC", "host": "Ta", "guest": "Sn", "share": 0.1, "nitrogen": 0}, "what": "one periodic stack of amorphous Ta₀.₉Sn₀.₁O₂.₄₅ and 4H-SiC(0001), with two interfaces", "formula": "Sn3Ta24C120H24O78Si120", "method": "Quenched from the melt with the learned potential PET-MAD, and partly relaxed in r²SCAN with the channel's inner planes held. The barriers use this stack's line-up, HSE06 edges for the channel, and dielectric-dependent PBE0 edges for the vibrating glass. The channel is two mirrored halves, whose backs are capped with hydrogen and face each other across a gap.", "check_against_measurements": {"summary": "Barriers for holes were compared with 18 photoemission values from three groups, mostly of simple oxides on GaN. A change of insulator within one group's values was 0.63 eV off, against 1.03 eV for predicting no change, but among the metal oxides alone it was hardly better than predicting no change. Barriers for electrons failed the same check (1.6 eV off, no better than no change), and oxynitrides, the interface's own dipole and the other properties are unchecked.", "properties": {"barrier for holes": {"bar": "missed, with an error in a change of 0.63 eV, where 0.5 was allowed and predicting no change gives 1.03", "least_change_taken_as_resolved": "0.65 eV"}}, "failed": {"barrier for electrons": "an error in a change of 1.63 eV, against a bar of 0.50 and 1.60 for predicting no change"}}, "known_limit": "Against 12 measured cases on GaN and SiC, ten of this method's conduction edges were within about 0.8 eV, as often high as low. MgO's was about 3 eV too low, and that of an oxide of Al and Ti 1.5 eV too high. So a change in the barrier for electrons between insulators was no better than predicting none.", "caveats": ["By our own rule, a cell is partly crystallised if its cations' strongest Bragg peak is over half a perfect crystal's. Glassy ones have 0.15 to 0.4 of it, and some lie between.", "The hybrid's gaps of these glasses can miss those of real films by about 2 eV either way. Silica's is 9.9 eV against a measured 8.9 (Afanas'ev and Stesmans, 2000), and MgO's barriers on GaN are 2.3 eV for holes and 0.1 for electrons, against a measured 1.2 and 2.8 (Supardan and colleagues, 2019)."], "quench_ps": 13.8, "partly_crystallised": false, "strongest_bragg_peak_of_the_cations": 0.301, "barriers_ev": {"electrons": 1.147, "holes": 1.371}, "r2scan_gap_at_one_k_point_ev": 0.026, "largest_force_left_ev_angstrom": 0.029, "structure_from_learned_potential": {"lattice_angstrom": [[9.228, 5.328, 0.0], [-9.228, 5.328, 0.0], [0.0, 0.0, 45.071]], "sites_fractional": [["Si", 0.9996, 0.5064, 0.6066], ["Si", 0.1655, 0.8369, 0.6061], ["Si", 0.9987, 0.0051, 0.6078], ["Si", 0.1657, 0.3359, 0.6073], ["Si", 0.3294, 0.6646, 0.6096], ["Si", 0.3347, 0.1716, 0.6085], ["Si", 0.4953, 0.5004, 0.609], ["Si", 0.6662, 0.8418, 0.6093], ["Si", 0.5009, 0.0052, 0.6082], ["Si", 0.6637, 0.3396, 0.6093], ["Si", 0.8359, 0.6761, 0.6096], ["Si", 0.833, 0.1772, 0.6082], ["C", 0.1675, 0.67, 0.5935], ["C", 0.3341, 0.0039, 0.5943], ["C", 0.1666, 0.1689, 0.5941], ["C", 0.3326, 0.5027, 0.5937], ["C", 0.4972, 0.8347, 0.5953], ["C", 0.4999, 0.3379, 0.5937], ["C", 0.6659, 0.672, 0.5962], ["C", 0.8317, 0.0074, 0.5943], ["C", 0.6655, 0.1733, 0.5941], ["C", 0.8311, 0.5061, 0.5947], ["C", 0.9988, 0.8381, 0.5932], ["C", 0.9993, 0.3387, 0.5935], ["Si", 0.1672, 0.6669, 0.552], ["Si", 0.3338, 0.001, 0.5524], ["Si", 0.1669, 0.1669, 0.5524], ["Si", 0.3334, 0.5005, 0.5523], ["Si", 0.4994, 0.8331, 0.5529], ["Si", 0.5001, 0.3342, 0.5524], ["Si", 0.6666, 0.6676, 0.5532], ["Si", 0.8328, 0.0014, 0.5525], ["Si", 0.6664, 0.1681, 0.5524], ["Si", 0.8324, 0.5011, 0.5526], ["Si", 0.9993, 0.8338, 0.552], ["Si", 0.9996, 0.3339, 0.552], ["C", 0.1667, 0.5, 0.5383], ["C", 0.3333, 0.8333, 0.5383], ["C", 0.1667, 1.0, 0.5383], ["C", 0.3333, 0.3333, 0.5383], ["C", 0.5, 0.6667, 0.5383], ["C", 0.5, 0.1667, 0.5383], ["C", 0.6667, 0.5, 0.5383], ["C", 0.8333, 0.8333, 0.5383], ["C", 0.6667, 1.0, 0.5383], ["C", 0.8333, 0.3333, 0.5383], ["C", 0.0, 0.6667, 0.5383], ["C", 0.0, 0.1667, 0.5383], ["Si", 0.1667, 0.5, 0.4963], ["Si", 0.3333, 0.8333, 0.4963], ["Si", 0.1667, 1.0, 0.4963], ["Si", 0.3333, 0.3333, 0.4963], ["Si", 0.5, 0.6667, 0.4963], ["Si", 0.5, 0.1667, 0.4963], ["Si", 0.6667, 0.5, 0.4963], ["Si", 0.8333, 0.8333, 0.4963], ["Si", 0.6667, 1.0, 0.4963], ["Si", 0.8333, 0.3333, 0.4963], ["Si", 0.0, 0.6667, 0.4963], ["Si", 0.0, 0.1667, 0.4963], ["C", 0.1667, 0.6667, 0.4823], ["C", 0.3333, 0.0, 0.4823], ["C", 0.1667, 0.1667, 0.4823], ["C", 0.3333, 0.5, 0.4823], ["C", 0.5, 0.8333, 0.4823], ["C", 0.5, 0.3333, 0.4823], ["C", 0.6667, 0.6667, 0.4823], ["C", 0.8333, 0.0, 0.4823], ["C", 0.6667, 0.1667, 0.4823], ["C", 0.8333, 0.5, 0.4823], ["C", 0.0, 0.8333, 0.4823], ["C", 0.0, 0.3333, 0.4823], ["Si", 0.1667, 0.6667, 0.4404], ["Si", 0.3333, 0.0, 0.4404], ["Si", 0.1667, 0.1667, 0.4404], ["Si", 0.3333, 0.5, 0.4404], ["Si", 0.5, 0.8333, 0.4404], ["Si", 0.5, 0.3333, 0.4404], ["Si", 0.6667, 0.6667, 0.4404], ["Si", 0.8333, 0.0, 0.4404], ["Si", 0.6667, 0.1667, 0.4404], ["Si", 0.8333, 0.5, 0.4404], ["Si", 0.0, 0.8333, 0.4404], ["Si", 0.0, 0.3333, 0.4404], ["C", 1.0, 0.5, 0.4266], ["C", 0.1667, 0.8333, 0.4266], ["C", 0.0, 0.0, 0.4266], ["C", 0.1667, 0.3333, 0.4266], ["C", 0.3333, 0.6667, 0.4266], ["C", 0.3333, 0.1667, 0.4266], ["C", 0.5, 0.5, 0.4266], ["C", 0.6667, 0.8333, 0.4266], ["C", 0.5, 1.0, 0.4266], ["C", 0.6667, 0.3333, 0.4266], ["C", 0.8333, 0.6667, 0.4266], ["C", 0.8333, 0.1667, 0.4266], ["Si", 1.0, 0.5, 0.3846], ["Si", 0.1667, 0.8333, 0.3846], ["Si", 0.0, 0.0, 0.3846], ["Si", 0.1667, 0.3333, 0.3846], ["Si", 0.3333, 0.6667, 0.3846], ["Si", 0.3333, 0.1667, 0.3846], ["Si", 0.5, 0.5, 0.3846], ["Si", 0.6667, 0.8333, 0.3846], ["Si", 0.5, 1.0, 0.3846], ["Si", 0.6667, 0.3333, 0.3846], ["Si", 0.8333, 0.6667, 0.3846], ["Si", 0.8333, 0.1667, 0.3846], ["C", 0.1667, 0.6667, 0.3706], ["C", 0.3333, 0.0, 0.3706], ["C", 0.1667, 0.1667, 0.3706], ["C", 0.3333, 0.5, 0.3706], ["C", 0.5, 0.8333, 0.3706], ["C", 0.5, 0.3333, 0.3706], ["C", 0.6667, 0.6667, 0.3706], ["C", 0.8333, 0.0, 0.3706], ["C", 0.6667, 0.1667, 0.3706], ["C", 0.8333, 0.5, 0.3706], ["C", 0.0, 0.8333, 0.3706], ["C", 0.0, 0.3333, 0.3706], ["H", 0.1667, 0.6667, 0.3468], ["H", 0.3333, 0.0, 0.3468], ["H", 0.1667, 0.1667, 0.3468], ["H", 0.3333, 0.5, 0.3468], ["H", 0.5, 0.8333, 0.3468], ["H", 0.5, 0.3333, 0.3468], ["H", 0.6667, 0.6667, 0.3468], ["H", 0.8333, 0.0, 0.3468], ["H", 0.6667, 0.1667, 0.3468], ["H", 0.8333, 0.5, 0.3468], ["H", 0.0, 0.8333, 0.3468], ["H", 0.0, 0.3333, 0.3468], ["Si", 0.0047, 0.5032, 0.9997], ["Si", 0.1669, 0.8334, 0.0013], ["Si", 0.9999, 0.999, 0.0001], ["Si", 0.1709, 0.3413, 0.0002], ["Si", 0.3359, 0.6702, 0.0017], ["Si", 0.3309, 0.1712, 0.9967], ["Si", 0.5018, 0.505, 0.0009], ["Si", 0.667, 0.8379, 0.9994], ["Si", 0.5019, 0.0025, 0.9994], ["Si", 0.6692, 0.3374, 0.9968], ["Si", 0.8374, 0.6707, 0.0], ["Si", 0.8398, 0.171, 0.9993], ["C", 0.1687, 0.6685, 0.0152], ["C", 0.3343, 0.0048, 0.0127], ["C", 0.1664, 0.17, 0.0132], ["C", 0.3361, 0.504, 0.0155], ["C", 0.5012, 0.8367, 0.0149], ["C", 0.5013, 0.3351, 0.0124], ["C", 0.6699, 0.671, 0.0138], ["C", 0.8346, 0.0021, 0.014], ["C", 0.6698, 0.1711, 0.0126], ["C", 0.835, 0.5014, 0.013], ["C", 0.0023, 0.8351, 0.0153], ["C", 0.003, 0.3373, 0.0145], ["Si", 0.1668, 0.6667, 0.0563], ["Si", 0.3336, 0.0015, 0.055], ["Si", 0.1668, 0.1672, 0.0552], ["Si", 0.3336, 0.5005, 0.0564], ["Si", 0.5004, 0.8341, 0.056], ["Si", 0.5002, 0.333, 0.0548], ["Si", 0.6674, 0.6677, 0.0556], ["Si", 0.8335, 0.0003, 0.0555], ["Si", 0.6673, 0.1679, 0.0548], ["Si", 0.8332, 0.4996, 0.0551], ["Si", 0.0002, 0.8335, 0.0562], ["Si", 0.0004, 0.3339, 0.0558], ["C", 0.1667, 0.5, 0.0697], ["C", 0.3333, 0.8333, 0.0697], ["C", 0.1667, 1.0, 0.0697], ["C", 0.3333, 0.3333, 0.0697], ["C", 0.5, 0.6667, 0.0697], ["C", 0.5, 0.1667, 0.0697], ["C", 0.6667, 0.5, 0.0697], ["C", 0.8333, 0.8333, 0.0697], ["C", 0.6667, 1.0, 0.0697], ["C", 0.8333, 0.3333, 0.0697], ["C", 0.0, 0.6667, 0.0697], ["C", 0.0, 0.1667, 0.0697], ["Si", 0.1667, 0.5, 0.1117], ["Si", 0.3333, 0.8333, 0.1117], ["Si", 0.1667, 1.0, 0.1117], ["Si", 0.3333, 0.3333, 0.1117], ["Si", 0.5, 0.6667, 0.1117], ["Si", 0.5, 0.1667, 0.1117], ["Si", 0.6667, 0.5, 0.1117], ["Si", 0.8333, 0.8333, 0.1117], ["Si", 0.6667, 1.0, 0.1117], ["Si", 0.8333, 0.3333, 0.1117], ["Si", 0.0, 0.6667, 0.1117], ["Si", 0.0, 0.1667, 0.1117], ["C", 0.1667, 0.6667, 0.1257], ["C", 0.3333, 0.0, 0.1257], ["C", 0.1667, 0.1667, 0.1257], ["C", 0.3333, 0.5, 0.1257], ["C", 0.5, 0.8333, 0.1257], ["C", 0.5, 0.3333, 0.1257], ["C", 0.6667, 0.6667, 0.1257], ["C", 0.8333, 0.0, 0.1257], ["C", 0.6667, 0.1667, 0.1257], ["C", 0.8333, 0.5, 0.1257], ["C", 0.0, 0.8333, 0.1257], ["C", 0.0, 0.3333, 0.1257], ["Si", 0.1667, 0.6667, 0.1676], ["Si", 0.3333, 0.0, 0.1676], ["Si", 0.1667, 0.1667, 0.1676], ["Si", 0.3333, 0.5, 0.1676], ["Si", 0.5, 0.8333, 0.1676], ["Si", 0.5, 0.3333, 0.1676], ["Si", 0.6667, 0.6667, 0.1676], ["Si", 0.8333, 0.0, 0.1676], ["Si", 0.6667, 0.1667, 0.1676], ["Si", 0.8333, 0.5, 0.1676], ["Si", 0.0, 0.8333, 0.1676], ["Si", 0.0, 0.3333, 0.1676], ["C", 1.0, 0.5, 0.1814], ["C", 0.1667, 0.8333, 0.1814], ["C", 0.0, 0.0, 0.1814], ["C", 0.1667, 0.3333, 0.1814], ["C", 0.3333, 0.6667, 0.1814], ["C", 0.3333, 0.1667, 0.1814], ["C", 0.5, 0.5, 0.1814], ["C", 0.6667, 0.8333, 0.1814], ["C", 0.5, 1.0, 0.1814], ["C", 0.6667, 0.3333, 0.1814], ["C", 0.8333, 0.6667, 0.1814], ["C", 0.8333, 0.1667, 0.1814], ["Si", 1.0, 0.5, 0.2235], ["Si", 0.1667, 0.8333, 0.2235], ["Si", 0.0, 0.0, 0.2235], ["Si", 0.1667, 0.3333, 0.2235], ["Si", 0.3333, 0.6667, 0.2235], ["Si", 0.3333, 0.1667, 0.2235], ["Si", 0.5, 0.5, 0.2235], ["Si", 0.6667, 0.8333, 0.2235], ["Si", 0.5, 1.0, 0.2235], ["Si", 0.6667, 0.3333, 0.2235], ["Si", 0.8333, 0.6667, 0.2235], ["Si", 0.8333, 0.1667, 0.2235], ["C", 0.1667, 0.6667, 0.2375], ["C", 0.3333, 0.0, 0.2375], ["C", 0.1667, 0.1667, 0.2375], ["C", 0.3333, 0.5, 0.2375], ["C", 0.5, 0.8333, 0.2375], ["C", 0.5, 0.3333, 0.2375], ["C", 0.6667, 0.6667, 0.2375], ["C", 0.8333, 0.0, 0.2375], ["C", 0.6667, 0.1667, 0.2375], ["C", 0.8333, 0.5, 0.2375], ["C", 0.0, 0.8333, 0.2375], ["C", 0.0, 0.3333, 0.2375], ["H", 0.1667, 0.6667, 0.2612], ["H", 0.3333, 0.0, 0.2612], ["H", 0.1667, 0.1667, 0.2612], ["H", 0.3333, 0.5, 0.2612], ["H", 0.5, 0.8333, 0.2612], ["H", 0.5, 0.3333, 0.2612], ["H", 0.6667, 0.6667, 0.2612], ["H", 0.8333, 0.0, 0.2612], ["H", 0.6667, 0.1667, 0.2612], ["H", 0.8333, 0.5, 0.2612], ["H", 0.0, 0.8333, 0.2612], ["H", 0.0, 0.3333, 0.2612], ["O", 0.3672, 0.3905, 0.9125], ["Ta", 0.6479, 0.0305, 0.6759], ["O", 0.6587, 0.1382, 0.7573], ["O", 0.9616, 0.4372, 0.8495], ["O", 0.813, 0.7114, 0.7629], ["O", 0.2491, 0.1551, 0.8748], ["O", 0.4816, 0.2191, 0.9124], ["Ta", 0.8398, 0.8781, 0.6739], ["O", 0.5204, 0.0127, 0.6442], ["O", 0.1554, 0.9697, 0.9196], ["O", 0.3288, 0.6085, 0.7094], ["O", 0.7156, 0.7388, 0.7013], ["O", 0.6161, 0.4805, 0.698], ["O", 0.6661, 0.0167, 0.9109], ["Ta", 0.8837, 0.3722, 0.6751], ["O", 0.8422, 0.8271, 0.9092], ["O", 0.2036, 0.7923, 0.6962], ["Ta", 0.6376, 0.289, 0.7707], ["Ta", 0.9747, 0.8306, 0.9356], ["O", 0.9953, 0.862, 0.6929], ["O", 0.1851, 0.3704, 0.9646], ["O", 0.8501, 0.6826, 0.9645], ["Ta", 0.1732, 0.2248, 0.8453], ["O", 0.8539, 0.7006, 0.6462], ["O", 0.8639, 0.8941, 0.8117], ["Sn", 0.1859, 0.5868, 0.8548], ["O", 0.8586, 0.1778, 0.964], ["O", 0.7207, 0.1203, 0.8546], ["O", 0.1147, 0.187, 0.8039], ["O", 0.6566, 0.847, 0.964], ["O", 0.1529, 0.8273, 0.6417], ["O", 0.3168, 0.1787, 0.9613], ["O", 0.7018, 0.4512, 0.7467], ["O", 0.8407, 0.0376, 0.7568], ["O", 0.4144, 0.1949, 0.7042], ["Ta", 0.6301, 0.9331, 0.765], ["O", 0.4278, 0.8702, 0.7572], ["O", 0.5986, 0.2532, 0.8131], ["O", 0.8476, 0.3358, 0.9138], ["O", 0.1998, 0.3982, 0.8568], ["Sn", 0.001, 0.3067, 0.9339], ["O", 0.0262, 0.3772, 0.7627], ["O", 0.4364, 0.224, 0.7631], ["O", 0.3264, 0.3563, 0.6924], ["Ta", 0.7929, 0.2978, 0.834], ["Ta", 0.0013, 0.198, 0.7736], ["O", 0.7138, 0.2146, 0.6934], ["Ta", 0.677, 0.352, 0.9171], ["Ta", 0.7046, 0.684, 0.881], ["O", 0.9719, 0.0917, 0.8553], ["Ta", 0.3448, 0.2804, 0.7337], ["O", 0.1791, 0.5114, 0.9191], ["O", 0.5329, 0.5222, 0.8639], ["O", 0.5052, 0.996, 0.9639], ["O", 0.48, 0.4842, 0.645], ["Ta", 0.7855, 0.9977, 0.8381], ["O", 0.3346, 0.6722, 0.9652], ["O", 0.8214, 0.684, 0.8511], ["Ta", 0.8404, 0.7133, 0.8046], ["O", 0.6528, 0.5328, 0.8071], ["O", 0.9811, 0.9963, 0.6434], ["O", 0.0244, 0.509, 0.9638], ["O", 0.5125, 0.6919, 0.9153], ["O", 0.6321, 0.9228, 0.8053], ["O", 0.9934, 0.5147, 0.6429], ["O", 0.6733, 0.3478, 0.9606], ["O", 0.6802, 0.8334, 0.8623], ["O", 0.0454, 0.3848, 0.6908], ["O", 0.816, 0.0238, 0.6909], ["O", 0.3544, 0.184, 0.6439], ["Ta", 0.1678, 0.6799, 0.9354], ["O", 0.8709, 0.1876, 0.8085], ["O", 0.1527, 0.2068, 0.7452], ["O", 0.3662, 0.2888, 0.8263], ["O", 0.7037, 0.5347, 0.9092], ["O", 0.0078, 0.699, 0.8013], ["Ta", 0.0486, 0.5543, 0.782], ["O", 0.3191, 0.6487, 0.6456], ["Ta", 0.2653, 0.1734, 0.9174], ["O", 0.6777, 0.8636, 0.6461], ["O", 0.4567, 0.4753, 0.7454], ["O", 0.1564, 0.3308, 0.6426], ["O", 0.0954, 0.1958, 0.9194], ["O", 0.6042, 0.7568, 0.7509], ["O", 0.8265, 0.1989, 0.6445], ["Ta", 0.3194, 0.7636, 0.7239], ["O", 0.1847, 0.5718, 0.8075], ["O", 0.1476, 0.6665, 0.7486], ["O", 0.9939, 0.9737, 0.9648], ["O", 0.9069, 0.5444, 0.693], ["Ta", 0.4906, 0.3364, 0.6725], ["O", 0.1534, 0.8104, 0.9654], ["O", 0.6769, 0.3536, 0.8634], ["O", 0.0208, 0.6885, 0.9159], ["Sn", 0.2558, 0.4781, 0.6736], ["O", 0.5086, 0.9099, 0.7018], ["Ta", 0.5424, 0.8845, 0.934], ["O", 0.8407, 0.4117, 0.7935], ["Ta", 0.0315, 0.7288, 0.6744], ["O", 0.6595, 0.3494, 0.6461], ["O", 0.3409, 0.8149, 0.9181], ["Ta", 0.6557, 0.6093, 0.7347], ["O", 0.4903, 0.5164, 0.9654], ["Ta", 0.3701, 0.5277, 0.9355], ["Ta", 0.5545, 0.397, 0.8377]]}, "structure_after_r2scan": {"lattice_angstrom": [[9.228, 5.328, 0.0], [-9.228, 5.328, 0.0], [0.0, 0.0, 45.071]], "sites_fractional": [["Si", 0.0001, 0.5027, 0.6067], ["Si", 0.1663, 0.8332, 0.6064], ["Si", 0.999, 0.0007, 0.608], ["Si", 0.1652, 0.3314, 0.6068], ["Si", 0.3298, 0.6609, 0.6096], ["Si", 0.3333, 0.1665, 0.6077], ["Si", 0.4938, 0.4957, 0.6093], ["Si", 0.6666, 0.8372, 0.6094], ["Si", 0.5023, 0.0016, 0.6084], ["Si", 0.6634, 0.3346, 0.6086], ["Si", 0.8361, 0.6712, 0.6096], ["Si", 0.8342, 0.1731, 0.608], ["C", 0.1673, 0.6663, 0.5935], ["C", 0.3344, 0.9995, 0.5942], ["C", 0.1653, 0.1643, 0.5937], ["C", 0.3321, 0.4985, 0.5935], ["C", 0.4974, 0.8309, 0.5953], ["C", 0.4989, 0.3341, 0.5936], ["C", 0.6649, 0.6669, 0.5966], ["C", 0.8316, 0.003, 0.5944], ["C", 0.6658, 0.1691, 0.5939], ["C", 0.8312, 0.5017, 0.5947], ["C", 0.999, 0.834, 0.5933], ["C", 0.9993, 0.3354, 0.5934], ["Si", 0.1674, 0.6666, 0.5521], ["Si", 0.3341, 0.0003, 0.5524], ["Si", 0.1667, 0.1662, 0.5522], ["Si", 0.3337, 0.5002, 0.5523], ["Si", 0.4996, 0.8328, 0.553], ["Si", 0.5002, 0.334, 0.5523], ["Si", 0.6665, 0.6668, 0.5534], ["Si", 0.8331, 0.0009, 0.5526], ["Si", 0.6667, 0.1675, 0.5524], ["Si", 0.8328, 0.5007, 0.5526], ["Si", 0.9998, 0.8335, 0.5521], ["Si", 1.0, 0.3338, 0.552], ["C", 0.1667, 0.5, 0.5383], ["C", 0.3333, 0.8333, 0.5383], ["C", 0.1667, 1.0, 0.5383], ["C", 0.3333, 0.3333, 0.5383], ["C", 0.5, 0.6667, 0.5383], ["C", 0.5, 0.1667, 0.5383], ["C", 0.6667, 0.5, 0.5383], ["C", 0.8333, 0.8333, 0.5383], ["C", 0.6667, 1.0, 0.5383], ["C", 0.8333, 0.3333, 0.5383], ["C", 0.0, 0.6667, 0.5383], ["C", 0.0, 0.1667, 0.5383], ["Si", 0.1667, 0.5, 0.4963], ["Si", 0.3333, 0.8333, 0.4963], ["Si", 0.1667, 1.0, 0.4963], ["Si", 0.3333, 0.3333, 0.4963], ["Si", 0.5, 0.6667, 0.4963], ["Si", 0.5, 0.1667, 0.4963], ["Si", 0.6667, 0.5, 0.4963], ["Si", 0.8333, 0.8333, 0.4963], ["Si", 0.6667, 1.0, 0.4963], ["Si", 0.8333, 0.3333, 0.4963], ["Si", 0.0, 0.6667, 0.4963], ["Si", 0.0, 0.1667, 0.4963], ["C", 0.1667, 0.6667, 0.4823], ["C", 0.3333, 0.0, 0.4823], ["C", 0.1667, 0.1667, 0.4823], ["C", 0.3333, 0.5, 0.4823], ["C", 0.5, 0.8333, 0.4823], ["C", 0.5, 0.3333, 0.4823], ["C", 0.6667, 0.6667, 0.4823], ["C", 0.8333, 0.0, 0.4823], ["C", 0.6667, 0.1667, 0.4823], ["C", 0.8333, 0.5, 0.4823], ["C", 0.0, 0.8333, 0.4823], ["C", 0.0, 0.3333, 0.4823], ["Si", 0.1667, 0.6667, 0.4404], ["Si", 0.3333, 0.0, 0.4404], ["Si", 0.1667, 0.1667, 0.4404], ["Si", 0.3333, 0.5, 0.4404], ["Si", 0.5, 0.8333, 0.4404], ["Si", 0.5, 0.3333, 0.4404], ["Si", 0.6667, 0.6667, 0.4404], ["Si", 0.8333, 0.0, 0.4404], ["Si", 0.6667, 0.1667, 0.4404], ["Si", 0.8333, 0.5, 0.4404], ["Si", 0.0, 0.8333, 0.4404], ["Si", 0.0, 0.3333, 0.4404], ["C", 1.0, 0.5, 0.4266], ["C", 0.1667, 0.8333, 0.4266], ["C", 0.0, 0.0, 0.4266], ["C", 0.1667, 0.3333, 0.4266], ["C", 0.3333, 0.6667, 0.4266], ["C", 0.3333, 0.1667, 0.4266], ["C", 0.5, 0.5, 0.4266], ["C", 0.6667, 0.8333, 0.4266], ["C", 0.5, 1.0, 0.4266], ["C", 0.6667, 0.3333, 0.4266], ["C", 0.8333, 0.6667, 0.4266], ["C", 0.8333, 0.1667, 0.4266], ["Si", 1.0, 0.5, 0.3846], ["Si", 0.1667, 0.8333, 0.3846], ["Si", 0.0, 0.0, 0.3846], ["Si", 0.1667, 0.3333, 0.3846], ["Si", 0.3333, 0.6667, 0.3846], ["Si", 0.3333, 0.1667, 0.3846], ["Si", 0.5, 0.5, 0.3846], ["Si", 0.6667, 0.8333, 0.3846], ["Si", 0.5, 1.0, 0.3846], ["Si", 0.6667, 0.3333, 0.3846], ["Si", 0.8333, 0.6667, 0.3846], ["Si", 0.8333, 0.1667, 0.3846], ["C", 0.1667, 0.6667, 0.3706], ["C", 0.3333, 0.0, 0.3706], ["C", 0.1667, 0.1667, 0.3706], ["C", 0.3333, 0.5, 0.3706], ["C", 0.5, 0.8333, 0.3706], ["C", 0.5, 0.3333, 0.3706], ["C", 0.6667, 0.6667, 0.3706], ["C", 0.8333, 0.0, 0.3706], ["C", 0.6667, 0.1667, 0.3706], ["C", 0.8333, 0.5, 0.3706], ["C", 0.0, 0.8333, 0.3706], ["C", 0.0, 0.3333, 0.3706], ["H", 0.1667, 0.6667, 0.3468], ["H", 0.3333, 0.0, 0.3468], ["H", 0.1667, 0.1667, 0.3468], ["H", 0.3333, 0.5, 0.3468], ["H", 0.5, 0.8333, 0.3468], ["H", 0.5, 0.3333, 0.3468], ["H", 0.6667, 0.6667, 0.3468], ["H", 0.8333, 0.0, 0.3468], ["H", 0.6667, 0.1667, 0.3468], ["H", 0.8333, 0.5, 0.3468], ["H", 0.0, 0.8333, 0.3468], ["H", 0.0, 0.3333, 0.3468], ["Si", 0.0044, 0.4999, 0.9997], ["Si", 0.166, 0.8294, 0.001], ["Si", 0.9987, 0.9952, 0.9997], ["Si", 0.1707, 0.3375, 0.0002], ["Si", 0.3349, 0.6666, 0.0013], ["Si", 0.3316, 0.1676, 0.9969], ["Si", 0.5018, 0.502, 0.0007], ["Si", 0.6663, 0.8354, 0.999], ["Si", 0.5007, 0.9987, 0.9992], ["Si", 0.6698, 0.3329, 0.9964], ["Si", 0.8362, 0.6669, 1.0], ["Si", 0.8403, 0.1675, 0.9991], ["C", 0.1676, 0.6648, 0.0151], ["C", 0.3326, 0.0004, 0.0128], ["C", 0.1647, 0.1654, 0.0131], ["C", 0.3351, 0.5001, 0.0153], ["C", 0.4995, 0.8326, 0.0148], ["C", 0.501, 0.3314, 0.0122], ["C", 0.6684, 0.6678, 0.0137], ["C", 0.8332, 0.998, 0.014], ["C", 0.6686, 0.1661, 0.0125], ["C", 0.8335, 0.497, 0.0129], ["C", 0.0009, 0.8311, 0.0151], ["C", 0.0018, 0.3332, 0.0146], ["Si", 0.1671, 0.6666, 0.0562], ["Si", 0.3337, 0.0009, 0.055], ["Si", 0.1667, 0.1668, 0.0551], ["Si", 0.3339, 0.5004, 0.0562], ["Si", 0.5005, 0.8338, 0.0559], ["Si", 0.5008, 0.3329, 0.0547], ["Si", 0.6676, 0.6677, 0.0554], ["Si", 0.8336, 0.0, 0.0555], ["Si", 0.6677, 0.1674, 0.0548], ["Si", 0.8334, 0.4994, 0.055], ["Si", 0.0005, 0.8335, 0.0561], ["Si", 0.0007, 0.3337, 0.0558], ["C", 0.1667, 0.5, 0.0697], ["C", 0.3333, 0.8333, 0.0697], ["C", 0.1667, 1.0, 0.0697], ["C", 0.3333, 0.3333, 0.0697], ["C", 0.5, 0.6667, 0.0697], ["C", 0.5, 0.1667, 0.0697], ["C", 0.6667, 0.5, 0.0697], ["C", 0.8333, 0.8333, 0.0697], ["C", 0.6667, 1.0, 0.0697], ["C", 0.8333, 0.3333, 0.0697], ["C", 0.0, 0.6667, 0.0697], ["C", 0.0, 0.1667, 0.0697], ["Si", 0.1667, 0.5, 0.1117], ["Si", 0.3333, 0.8333, 0.1117], ["Si", 0.1667, 1.0, 0.1117], ["Si", 0.3333, 0.3333, 0.1117], ["Si", 0.5, 0.6667, 0.1117], ["Si", 0.5, 0.1667, 0.1117], ["Si", 0.6667, 0.5, 0.1117], ["Si", 0.8333, 0.8333, 0.1117], ["Si", 0.6667, 1.0, 0.1117], ["Si", 0.8333, 0.3333, 0.1117], ["Si", 0.0, 0.6667, 0.1117], ["Si", 0.0, 0.1667, 0.1117], ["C", 0.1667, 0.6667, 0.1257], ["C", 0.3333, 0.0, 0.1257], ["C", 0.1667, 0.1667, 0.1257], ["C", 0.3333, 0.5, 0.1257], ["C", 0.5, 0.8333, 0.1257], ["C", 0.5, 0.3333, 0.1257], ["C", 0.6667, 0.6667, 0.1257], ["C", 0.8333, 0.0, 0.1257], ["C", 0.6667, 0.1667, 0.1257], ["C", 0.8333, 0.5, 0.1257], ["C", 0.0, 0.8333, 0.1257], ["C", 0.0, 0.3333, 0.1257], ["Si", 0.1667, 0.6667, 0.1676], ["Si", 0.3333, 0.0, 0.1676], ["Si", 0.1667, 0.1667, 0.1676], ["Si", 0.3333, 0.5, 0.1676], ["Si", 0.5, 0.8333, 0.1676], ["Si", 0.5, 0.3333, 0.1676], ["Si", 0.6667, 0.6667, 0.1676], ["Si", 0.8333, 0.0, 0.1676], ["Si", 0.6667, 0.1667, 0.1676], ["Si", 0.8333, 0.5, 0.1676], ["Si", 0.0, 0.8333, 0.1676], ["Si", 0.0, 0.3333, 0.1676], ["C", 1.0, 0.5, 0.1814], ["C", 0.1667, 0.8333, 0.1814], ["C", 0.0, 0.0, 0.1814], ["C", 0.1667, 0.3333, 0.1814], ["C", 0.3333, 0.6667, 0.1814], ["C", 0.3333, 0.1667, 0.1814], ["C", 0.5, 0.5, 0.1814], ["C", 0.6667, 0.8333, 0.1814], ["C", 0.5, 1.0, 0.1814], ["C", 0.6667, 0.3333, 0.1814], ["C", 0.8333, 0.6667, 0.1814], ["C", 0.8333, 0.1667, 0.1814], ["Si", 1.0, 0.5, 0.2235], ["Si", 0.1667, 0.8333, 0.2235], ["Si", 0.0, 0.0, 0.2235], ["Si", 0.1667, 0.3333, 0.2235], ["Si", 0.3333, 0.6667, 0.2235], ["Si", 0.3333, 0.1667, 0.2235], ["Si", 0.5, 0.5, 0.2235], ["Si", 0.6667, 0.8333, 0.2235], ["Si", 0.5, 1.0, 0.2235], ["Si", 0.6667, 0.3333, 0.2235], ["Si", 0.8333, 0.6667, 0.2235], ["Si", 0.8333, 0.1667, 0.2235], ["C", 0.1667, 0.6667, 0.2375], ["C", 0.3333, 0.0, 0.2375], ["C", 0.1667, 0.1667, 0.2375], ["C", 0.3333, 0.5, 0.2375], ["C", 0.5, 0.8333, 0.2375], ["C", 0.5, 0.3333, 0.2375], ["C", 0.6667, 0.6667, 0.2375], ["C", 0.8333, 0.0, 0.2375], ["C", 0.6667, 0.1667, 0.2375], ["C", 0.8333, 0.5, 0.2375], ["C", 0.0, 0.8333, 0.2375], ["C", 0.0, 0.3333, 0.2375], ["H", 0.1667, 0.6667, 0.2612], ["H", 0.3333, 0.0, 0.2612], ["H", 0.1667, 0.1667, 0.2612], ["H", 0.3333, 0.5, 0.2612], ["H", 0.5, 0.8333, 0.2612], ["H", 0.5, 0.3333, 0.2612], ["H", 0.6667, 0.6667, 0.2612], ["H", 0.8333, 0.0, 0.2612], ["H", 0.6667, 0.1667, 0.2612], ["H", 0.8333, 0.5, 0.2612], ["H", 0.0, 0.8333, 0.2612], ["H", 0.0, 0.3333, 0.2612], ["O", 0.3708, 0.3796, 0.9122], ["Ta", 0.6548, 0.0199, 0.6755], ["O", 0.6653, 0.1068, 0.7554], ["O", 0.9603, 0.4031, 0.848], ["O", 0.8167, 0.6765, 0.7607], ["O", 0.2585, 0.1332, 0.8752], ["O", 0.4801, 0.1983, 0.9129], ["Ta", 0.8427, 0.8608, 0.6739], ["O", 0.5252, 0.0084, 0.6443], ["O", 0.1544, 0.9586, 0.9201], ["O", 0.3581, 0.5968, 0.7069], ["O", 0.7207, 0.7201, 0.7011], ["O", 0.6133, 0.4605, 0.6969], ["O", 0.6521, 0.0154, 0.911], ["Ta", 0.899, 0.3622, 0.6758], ["O", 0.8384, 0.8026, 0.9081], ["O", 0.2043, 0.7654, 0.6965], ["Ta", 0.6438, 0.2575, 0.7689], ["Ta", 0.973, 0.8207, 0.9357], ["O", 0.0011, 0.8477, 0.6921], ["O", 0.1838, 0.3609, 0.9643], ["O", 0.8456, 0.6734, 0.9643], ["Ta", 0.1776, 0.1894, 0.8445], ["O", 0.853, 0.6902, 0.6462], ["O", 0.8669, 0.8547, 0.8098], ["Sn", 0.1814, 0.5468, 0.8537], ["O", 0.8615, 0.1701, 0.9639], ["O", 0.7279, 0.082, 0.8537], ["O", 0.1207, 0.1433, 0.803], ["O", 0.6525, 0.8429, 0.9637], ["O", 0.1565, 0.821, 0.642], ["O", 0.3173, 0.1707, 0.9615], ["O", 0.6982, 0.4163, 0.7447], ["O", 0.844, 0.0002, 0.7559], ["O", 0.4243, 0.1706, 0.7025], ["Ta", 0.6344, 0.9025, 0.7641], ["O", 0.4319, 0.8429, 0.7562], ["O", 0.6066, 0.2189, 0.812], ["O", 0.8557, 0.3192, 0.913], ["O", 0.1984, 0.3624, 0.8547], ["Sn", 0.0056, 0.291, 0.9335], ["O", 0.0389, 0.3374, 0.7624], ["O", 0.4403, 0.1886, 0.7623], ["O", 0.3243, 0.3274, 0.6925], ["Ta", 0.7949, 0.2563, 0.8323], ["Ta", 0.0092, 0.1565, 0.7725], ["O", 0.7265, 0.2049, 0.6936], ["Ta", 0.6791, 0.3239, 0.9167], ["Ta", 0.723, 0.6532, 0.8784], ["O", 0.9775, 0.0498, 0.8542], ["Ta", 0.3506, 0.2486, 0.7331], ["O", 0.177, 0.4994, 0.9185], ["O", 0.5475, 0.4937, 0.8623], ["O", 0.496, 0.9858, 0.9638], ["O", 0.4694, 0.472, 0.6456], ["Ta", 0.7918, 0.9595, 0.8364], ["O", 0.3309, 0.6637, 0.9649], ["O", 0.8418, 0.6537, 0.8497], ["Ta", 0.8483, 0.6759, 0.802], ["O", 0.6644, 0.4953, 0.8061], ["O", 0.9821, 0.9875, 0.6435], ["O", 0.0236, 0.5017, 0.9639], ["O", 0.5011, 0.6836, 0.9158], ["O", 0.6355, 0.8906, 0.8043], ["O", 0.9953, 0.5098, 0.6433], ["O", 0.6758, 0.3325, 0.9602], ["O", 0.6851, 0.7946, 0.8603], ["O", 0.0643, 0.3824, 0.6907], ["O", 0.8187, 0.0071, 0.691], ["O", 0.3475, 0.1711, 0.6432], ["Ta", 0.162, 0.6668, 0.9354], ["O", 0.8783, 0.1517, 0.8079], ["O", 0.1569, 0.1636, 0.7442], ["O", 0.3717, 0.2544, 0.8257], ["O", 0.7096, 0.5062, 0.9082], ["O", 0.0159, 0.6632, 0.798], ["Ta", 0.0568, 0.5154, 0.7804], ["O", 0.3191, 0.6387, 0.6453], ["Ta", 0.272, 0.1618, 0.9175], ["O", 0.6785, 0.8544, 0.6463], ["O", 0.4567, 0.442, 0.7457], ["O", 0.1552, 0.3214, 0.6421], ["O", 0.0981, 0.1826, 0.918], ["O", 0.6038, 0.7234, 0.7505], ["O", 0.8323, 0.1925, 0.6443], ["Ta", 0.3286, 0.7383, 0.7225], ["O", 0.1919, 0.5396, 0.8072], ["O", 0.1585, 0.6228, 0.747], ["O", 0.9884, 0.9666, 0.9643], ["O", 0.9094, 0.5294, 0.6935], ["Ta", 0.4884, 0.3121, 0.6717], ["O", 0.148, 0.801, 0.9652], ["O", 0.6758, 0.3119, 0.8633], ["O", 0.0154, 0.6757, 0.9159], ["Sn", 0.2774, 0.4657, 0.6716], ["O", 0.5132, 0.8957, 0.7007], ["Ta", 0.5335, 0.8754, 0.9337], ["O", 0.8471, 0.3741, 0.7911], ["Ta", 0.0365, 0.7127, 0.6742], ["O", 0.654, 0.337, 0.6451], ["O", 0.3328, 0.806, 0.9178], ["Ta", 0.6546, 0.5801, 0.7335], ["O", 0.4912, 0.5101, 0.9651], ["Ta", 0.3682, 0.5157, 0.9352], ["Ta", 0.5604, 0.3596, 0.837]]}, "definitions": "The barrier for holes is the channel's valence edge less the insulator's, and that for electrons is the insulator's conduction edge less the channel's. By our own rule, the glass's valence edge passes over one filled level for every 20 anions, which in oxides usually puts it 0.2 to 0.7 eV under the highest, and with nitrogen can put it further. Its conduction edge passes over up to as many empty levels that are spread over fewer than ten atoms.", "run_times": ["r²SCAN and HSE06 on the channel's crystal (8 atoms): 8 s on 16 vCPUs (Intel Xeon).", "melt, quench and vibrations of the glass with PET-MAD, 6 runs (100 atoms): 911 to 2,819 s each on 4 vCPUs (AMD EPYC, Intel Xeon).", "r²SCAN relaxation of the glass in the DFT code, 6 runs (100 atoms): 251 to 577 s each on 16 vCPUs (Intel Xeon).", "levels of the glass in the DFT code, once with HSE06 and twice with dielectric-dependent PBE0, 6 runs (100 atoms): 369 to 763 s each on 16 vCPUs (Intel Xeon).", "melt and quench of the insulator on the channel with PET-MAD, 10 runs (273 atoms): 1,019 to 1,316 s each on 16 vCPUs (AMD EPYC).", "r²SCAN relaxation of the stack in the DFT code, 10 runs (369 atoms): 295 to 936 s each on 16 vCPUs (Intel Xeon)."]}